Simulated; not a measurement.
{"material": "amorphous Nd₀.₆Sc₀.₄O₁.₀₉N₀.₂₇ on GaN", "family": "amorphous insulators on GaN and silicon carbide", "design": {"channel": "GaN", "host": "Nd", "guest": "Sc", "share": 0.4, "nitrogen": 0.2}, "what": "one cell of amorphous Nd₀.₆Sc₀.₄O₁.₀₉N₀.₂₇", "formula": "Nd25Sc17N12O45", "method": "Quenched from the melt with the learned potential PET-MAD, which also gave the vibrations, and relaxed with its cell in r²SCAN (our DFT code). The gap with vibrations is from one snapshot, so its difference from the gap at rest is noisy. A gap is at Γ. It passes over one filled level for every 20 anions, and up to as many empty ones that are spread over fewer than ten atoms. The optical permittivity is from r²SCAN in VASP.", "check_against_measurements": {"summary": "Barriers for holes were compared with 18 photoemission values from three groups, mostly of simple oxides on GaN. A change of insulator within one group's values was 0.63 eV off, against 1.03 eV for predicting no change, but among the metal oxides alone it was hardly better than predicting no change. Barriers for electrons failed the same check (1.6 eV off, no better than no change), and oxynitrides, the interface's own dipole and the other properties are unchecked.", "properties": {"barrier for holes": {"bar": "missed, with an error in a change of 0.63 eV, where 0.5 was allowed and predicting no change gives 1.03", "least_change_taken_as_resolved": "0.65 eV"}}, "failed": {"barrier for electrons": "an error in a change of 1.63 eV, against a bar of 0.50 and 1.60 for predicting no change"}}, "known_limit": "Against 12 measured cases on GaN and SiC, ten of this method's conduction edges were within about 0.8 eV, as often high as low. MgO's was about 3 eV too low, and that of an oxide of Al and Ti 1.5 eV too high. So a change in the barrier for electrons between insulators was no better than predicting none. Where our DFT code holds a lanthanide's 4f shell in the core, it uses pslibrary's PAW files with an added f projector. That projector was set by agreement with VASP, so a repeat in VASP isn't wholly independent.", "caveats": ["The learned potential treated Nd as La. DFT has Nd with its 4f shell in the core, so the edges leave out any 4f levels.", "By our own rule, a cell is partly crystallised if its cations' strongest Bragg peak is over half a perfect crystal's. Glassy ones have 0.15 to 0.4 of it, and some lie between.", "The hybrid's gaps of these glasses can miss those of real films by about 2 eV either way. Silica's is 9.9 eV against a measured 8.9 (Afanas'ev and Stesmans, 2000), and MgO's barriers on GaN are 2.3 eV for holes and 0.1 for electrons, against a measured 1.2 and 2.8 (Supardan and colleagues, 2019)."], "quench_ps": 13.8, "partly_crystallised": false, "density_g_cm3": 5.51, "optical_permittivity_zz": 4.705, "gap_ev": {"r2scan": 2.656, "hse06": 3.393, "dielectric_dependent_pbe0": 3.845, "dielectric_dependent_pbe0_with_vibrations": 3.776}, "cations": {"Nd": {"anions_around": 6.0, "median_bond_angstrom": 2.422}, "Sc": {"anions_around": 5.118, "median_bond_angstrom": 2.102}}, "largest_force_left_ev_angstrom": 0.058, "structure_from_learned_potential": {"lattice_angstrom": [[11.865, 0.0, 0.0], [0.0, 11.865, 0.0], [0.0, 0.0, 11.865]], "sites_fractional": [["Nd", 0.0036, 0.6207, 0.0394], ["Nd", 0.1985, 0.6481, 0.5179], ["Nd", 0.5186, 0.3997, 0.8771], ["Sc", 0.9973, 0.137, 0.0706], ["Sc", 0.9618, 0.9161, 0.8526], ["O", 0.0131, 0.8087, 0.7074], ["O", 0.483, 0.6254, 0.8768], ["Nd", 0.1845, 0.3572, 0.0233], ["O", 0.1142, 0.8244, 0.4719], ["O", 0.0584, 0.5672, 0.3933], ["O", 0.3013, 0.3351, 0.183], ["N", 0.5822, 0.2373, 0.9714], ["O", 0.2415, 0.9524, 0.6302], ["Nd", 0.4721, 0.0639, 0.9898], ["O", 0.8156, 0.8608, 0.351], ["O", 0.1713, 0.2568, 0.7366], ["O", 0.5751, 0.2132, 0.4581], ["O", 0.0024, 0.0544, 0.5079], ["Sc", 0.6793, 0.1303, 0.1643], ["N", 0.3556, 0.0611, 0.8181], ["Sc", 0.7419, 0.7314, 0.4337], ["O", 0.8793, 0.2437, 0.9804], ["Nd", 0.9959, 0.2098, 0.6365], ["O", 0.0825, 0.7947, 0.9351], ["Nd", 0.9623, 0.1624, 0.3406], ["N", 0.6987, 0.8355, 0.5743], ["Nd", 0.7416, 0.1403, 0.8827], ["Nd", 0.3658, 0.6248, 0.0467], ["O", 0.8736, 0.6599, 0.5312], ["O", 0.282, 0.7498, 0.8047], ["Sc", 0.344, 0.9014, 0.7542], ["O", 0.4562, 0.8424, 0.0242], ["O", 0.8067, 0.2174, 0.4755], ["Sc", 0.0723, 0.9404, 0.6137], ["N", 0.559, 0.3315, 0.6925], ["Sc", 0.6781, 0.3265, 0.3833], ["Nd", 0.1544, 0.416, 0.3109], ["Sc", 0.7047, 0.2549, 0.619], ["O", 0.08, 0.0513, 0.2078], ["N", 0.7212, 0.2982, 0.218], ["Nd", 0.2814, 0.934, 0.4334], ["O", 0.8252, 0.2652, 0.7376], ["O", 0.641, 0.0205, 0.2897], ["Sc", 0.6633, 0.9276, 0.7137], ["Nd", 0.8303, 0.7085, 0.7114], ["Nd", 0.875, 0.4304, 0.8402], ["Nd", 0.7238, 0.0101, 0.4636], ["O", 0.9624, 0.9813, 0.009], ["Nd", 0.2636, 0.1355, 0.2106], ["O", 0.3594, 0.7554, 0.4816], ["N", 0.7817, 0.8743, 0.8325], ["Nd", 0.6893, 0.5646, 0.1799], ["O", 0.0401, 0.3151, 0.4386], ["O", 0.1644, 0.1492, 0.9974], ["O", 0.5181, 0.4955, 0.062], ["O", 0.5727, 0.4483, 0.3169], ["O", 0.1822, 0.5501, 0.092], ["Sc", 0.4917, 0.1036, 0.361], ["Nd", 0.9115, 0.4712, 0.4908], ["Sc", 0.1879, 0.1158, 0.8272], ["N", 0.0392, 0.0428, 0.7597], ["N", 0.0284, 0.297, 0.1716], ["O", 0.8414, 0.4938, 0.0563], ["O", 0.0634, 0.43, 0.898], ["O", 0.5796, 0.7374, 0.3918], ["Nd", 0.8207, 0.8994, 0.1388], ["Sc", 0.5171, 0.8159, 0.5405], ["Nd", 0.499, 0.8506, 0.2211], ["Sc", 0.3653, 0.6047, 0.7591], ["O", 0.6724, 0.7527, 0.1114], ["N", 0.9905, 0.7782, 0.1612], ["O", 0.1926, 0.5794, 0.6993], ["O", 0.4703, 0.5877, 0.6209], ["N", 0.6536, 0.0948, 0.6776], ["O", 0.4295, 0.6702, 0.2178], ["O", 0.2833, 0.5047, 0.4236], ["O", 0.9603, 0.6222, 0.8399], ["O", 0.804, 0.6063, 0.3232], ["Nd", 0.4642, 0.147, 0.6428], ["Nd", 0.5015, 0.3313, 0.1648], ["Nd", 0.9797, 0.7441, 0.3521], ["Sc", 0.8631, 0.3371, 0.1211], ["N", 0.4686, 0.1311, 0.1803], ["O", 0.7147, 0.542, 0.7669], ["O", 0.5063, 0.8572, 0.7257], ["O", 0.6668, 0.0123, 0.0328], ["N", 0.4897, 0.974, 0.4815], ["O", 0.8503, 0.0964, 0.1791], ["Nd", 0.4548, 0.58, 0.3964], ["Nd", 0.6031, 0.7698, 0.9285], ["O", 0.3227, 0.1298, 0.3905], ["Nd", 0.1338, 0.8932, 0.1005], ["Sc", 0.6094, 0.4893, 0.6431], ["Sc", 0.1504, 0.4237, 0.7561], ["Sc", 0.1098, 0.7064, 0.7966], ["O", 0.9972, 0.4203, 0.6686], ["O", 0.301, 0.9231, 0.2286], ["O", 0.3159, 0.4568, 0.8549], ["O", 0.7147, 0.426, 0.5253]]}, "structure_after_r2scan": {"lattice_angstrom": [[11.385, -0.038, -0.159], [-0.038, 11.498, 0.308], [-0.159, 0.308, 12.116]], "sites_fractional": [["Nd", 0.9748, 0.6378, 0.0427], ["Nd", 0.1806, 0.6304, 0.5335], ["Nd", 0.5671, 0.4318, 0.8881], ["Sc", 0.9893, 0.147, 0.0615], ["Sc", 0.9627, 0.9201, 0.8513], ["O", 0.0205, 0.7976, 0.7245], ["O", 0.522, 0.6501, 0.8818], ["Nd", 0.1608, 0.3811, 0.0382], ["O", 0.0955, 0.8108, 0.481], ["O", 0.0641, 0.5527, 0.3844], ["O", 0.288, 0.3502, 0.1855], ["N", 0.5896, 0.2438, 0.9945], ["O", 0.2483, 0.93, 0.625], ["Nd", 0.4563, 0.069, 0.9989], ["O", 0.8212, 0.8605, 0.3633], ["O", 0.2393, 0.2518, 0.6886], ["O", 0.5506, 0.2108, 0.4774], ["O", 0.0356, 0.0548, 0.498], ["Sc", 0.6574, 0.1413, 0.1553], ["N", 0.3562, 0.0706, 0.8289], ["Sc", 0.7423, 0.7261, 0.4482], ["O", 0.883, 0.2701, 0.9593], ["Nd", 0.0406, 0.2104, 0.6158], ["O", 0.066, 0.8022, 0.9407], ["Nd", 0.9453, 0.1526, 0.3385], ["N", 0.6884, 0.8308, 0.575], ["Nd", 0.7336, 0.1408, 0.8846], ["Nd", 0.3743, 0.6546, 0.0304], ["O", 0.8765, 0.6511, 0.5479], ["O", 0.2965, 0.7543, 0.85], ["Sc", 0.3343, 0.9081, 0.7665], ["O", 0.4471, 0.8598, 0.0382], ["O", 0.7839, 0.1801, 0.4584], ["Sc", 0.0746, 0.9294, 0.6187], ["N", 0.5762, 0.3312, 0.7099], ["Sc", 0.6601, 0.3184, 0.3877], ["Nd", 0.1667, 0.3888, 0.342], ["Sc", 0.7103, 0.2313, 0.6159], ["O", 0.0511, 0.0468, 0.2053], ["N", 0.7038, 0.3046, 0.2256], ["Nd", 0.2515, 0.9321, 0.4293], ["O", 0.8602, 0.253, 0.7], ["O", 0.6577, 0.9946, 0.2562], ["Sc", 0.6495, 0.915, 0.7121], ["Nd", 0.838, 0.6984, 0.7226], ["Nd", 0.9211, 0.4035, 0.8075], ["Nd", 0.6884, 0.9967, 0.4451], ["O", 0.9416, 0.997, 0.9963], ["Nd", 0.2425, 0.1395, 0.2004], ["O", 0.3366, 0.7423, 0.4706], ["N", 0.7802, 0.861, 0.8285], ["Nd", 0.6828, 0.5669, 0.1975], ["O", 0.0182, 0.3026, 0.434], ["O", 0.1739, 0.146, 0.0114], ["O", 0.5213, 0.5119, 0.0653], ["O", 0.5485, 0.4441, 0.3197], ["O", 0.1718, 0.5812, 0.0221], ["Sc", 0.447, 0.1237, 0.3751], ["Nd", 0.9097, 0.4692, 0.4869], ["Sc", 0.1913, 0.1478, 0.8355], ["N", 0.0637, 0.0463, 0.7572], ["N", 0.0238, 0.3079, 0.1669], ["O", 0.8225, 0.5052, 0.0789], ["O", 0.1216, 0.3353, 0.8567], ["O", 0.5747, 0.7289, 0.3915], ["Nd", 0.8188, 0.917, 0.1579], ["Sc", 0.4989, 0.7958, 0.5381], ["Nd", 0.4786, 0.8667, 0.2411], ["Sc", 0.403, 0.638, 0.759], ["O", 0.6997, 0.7545, 0.1215], ["N", 0.9865, 0.7831, 0.1661], ["O", 0.2203, 0.5981, 0.7148], ["O", 0.4971, 0.6081, 0.6154], ["N", 0.6422, 0.0898, 0.703], ["O", 0.4074, 0.6762, 0.2146], ["O", 0.2835, 0.4784, 0.4636], ["O", 0.9758, 0.5929, 0.8516], ["O", 0.808, 0.5972, 0.3449], ["Nd", 0.445, 0.1848, 0.6725], ["Nd", 0.4899, 0.343, 0.1609], ["Nd", 0.9774, 0.7329, 0.3476], ["Sc", 0.843, 0.3344, 0.1161], ["N", 0.4547, 0.1311, 0.196], ["O", 0.739, 0.5167, 0.7634], ["O", 0.4813, 0.8397, 0.709], ["O", 0.6564, 0.0051, 0.0145], ["N", 0.472, 0.9575, 0.4359], ["O", 0.8361, 0.1319, 0.149], ["Nd", 0.4317, 0.5837, 0.3841], ["Nd", 0.6248, 0.8056, 0.9566], ["O", 0.2755, 0.1492, 0.3866], ["Nd", 0.1254, 0.8996, 0.0972], ["Sc", 0.6246, 0.4825, 0.6375], ["Sc", 0.2163, 0.415, 0.7394], ["Sc", 0.1257, 0.693, 0.8273], ["O", 0.0464, 0.43, 0.6455], ["O", 0.2771, 0.9295, 0.2336], ["O", 0.3715, 0.4658, 0.8281], ["O", 0.7171, 0.4069, 0.5212]]}, "run_times": ["r²SCAN and HSE06 on the channel's crystal in our DFT code (4 atoms): 11 s on 16 vCPUs (Intel Xeon).", "melt, quench and vibrations of the glass with PET-MAD, 6 runs (99 atoms): 1,910 to 2,175 s each on 4 vCPUs (AMD EPYC).", "r²SCAN relaxation of the glass in our DFT code, 6 runs (99 atoms): 373 to 821 s each on 16 vCPUs (Intel Xeon).", "levels of the glass in our DFT code, once with HSE06 and twice with dielectric-dependent PBE0, 6 runs (99 atoms): 440 to 670 s each on 16 vCPUs (Intel Xeon).", "melt and quench of the insulator on the channel with PET-MAD, 10 runs (282 atoms): 551 to 1,430 s each on 16 vCPUs (AMD EPYC, Intel Xeon).", "r²SCAN relaxation of the stack in our DFT code, 10 runs (372 atoms): 757 to 1,486 s each on 16 vCPUs (Intel Xeon)."]}